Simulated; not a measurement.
{"formula": "ZnIn2S4", "space_group": "R3m", "property": "Pockels effect", "method": {"name": "r²SCAN perturbation theory for χ⁽²⁾, the Raman tensors and the Born charges, and r²SCAN+rVV10 finite displacements for the vibrations at Γ, in a clamped cell at 0 K and at low optical frequency", "program": "The DFT code, with our own scripts for combining those by Veithen, Gonze and Ghosez's formula", "known_error": "The error of these figures isn't known, since our tests against measurement counted no such run."}, "notes": ["The remaining notes are on the crystal's structure and ground state.", "A real form can lie above another if it is made at high pressure or temperature. DFT can also misrank two forms, as r²SCAN puts rutile above anatase, and hcp Co above bcc."], "caution": "Some of these results are doubtful; see the notes after them.", "values": {"largest_r_pm_per_V": null, "largest_n3r_pm_per_V": null, "largest_n3r_over_the_permittivity_along_the_field_pm_per_V": null}, "structure": {"cell": {"a": 3.875, "c": 73.333}, "sites": [["Zn", "3a", 0, 0, 0], ["Zn", "3a", 0, 0, 0.1668], ["In", "3a", 0, 0, 0.2814], ["In", "3a", 0, 0, 0.448], ["In", "3a", 0, 0, 0.5606], ["In", "3a", 0, 0, 0.7272], ["S", "3a", 0, 0, 0.0461], ["S", "3a", 0, 0, 0.1317], ["S", "3a", 0, 0, 0.2129], ["S", "3a", 0, 0, 0.5071], ["S", "3a", 0, 0, 0.5939], ["S", "3a", 0, 0, 0.6737], ["S", "3a", 0, 0, 0.7605], ["S", "3a", 0, 0, 0.9652]], "relaxed_in": "r²SCAN+rVV10", "starting_structure": "a measured one from the Crystallography Open Database"}, "ground_state": {"method": "r²SCAN+rVV10", "program": "dft", "energy_above_hull_meV_per_atom": 78, "magnetic_order": "none"}, "notes_on_the_results": {"notes": ["This run failed a check, so its figures are only in these notes, as calculated, and aren't given as values. In r²SCAN+rVV10 the least direct gap is only 0.55 eV, under our limit of 0.7 eV, below which a response of third order depends strongly on the gap, and may not be converged.", "The electrons' response keeps r²SCAN's own gap, which is about 0.6 eV on its k-mesh, though a mesh can miss the band edges. The cell is clamped, as above its acoustic resonances, so the part that a piezoelectric strain adds is left out.", "r in pm/V, with its electrons' and its ions' parts in brackets, and x along a and z along c: r₃₃ = +16.0 (+6.27, +9.77), r₁₃ = +8.72 (+3.36, +5.36), r₅₁ = +5.04 (+3.07, +1.97), r₂₂ = −0.26 (−0.37, +0.11), and symmetry gives the rest.", "The largest coefficient for any polarisation of the light and direction of the field is 16.0 pm/V, for light polarised along c and a field along c. The clamped permittivity along that field is 12.2.", "Of that coefficient, taken as positive, the electrons give +6.27 pm/V and the ions +9.77. The ions' largest parts come from the vibrations at 165 cm⁻¹ (+5.97 pm/V, with its kinetic energy 73% on S and 23% on Zn) and 297 cm⁻¹ (+2.77 pm/V, with 83% on S and 17% on In).", "The electrons' refractive index n at low frequency is 2.580 for light polarised across c and 2.700 along it. A field E changes the refractive index n by −n³rE/2.", "The product n³r reaches 316 pm/V, for about the same light and field as r.", "The ratio of n³r to the clamped permittivity along the field reaches 26.0 pm/V, for about the same light and field as r.", "The remaining notes are on the crystal's structure and ground state.", "The crystal's relaxation moved far from the starting structure.", "The crystal lies 78 meV per atom above another structure of this formula, one from the Materials Project in space group Fd-3m.", "At its size, the gap in r²SCAN+rVV10 is typically 20 to 40% too narrow, by our tests, and can be under half the real one."]}, "run_times": {"this_property": ["r²SCAN DFPT Raman tensors and χ⁽²⁾ with their ground state (14 atoms, 49 k-points, 392-point k-mesh for the density and further k-points of its own for the field's response): 31 min on 16 vCPUs (Intel Xeon).", "r²SCAN+rVV10 finite-difference Γ-point phonons with their ground state (14 atoms, 169 k-points): 5.3 min on 16 vCPUs (Intel Xeon).", "r²SCAN DFPT permittivity and Born charges with their ground state (14 atoms, 169 k-points, further k-points of its own for the field's response): 4.9 min on 4 vCPUs (Intel Xeon 6975P-C).", "Together these used 9.9 vCPU-hours."]}}